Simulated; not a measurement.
{"formula": "Mg", "space_group": "P6_3/mmc", "property": "the optical frequencies, with the atoms that move in each", "method": {"name": "lattice dynamics at Γ, starting from the crystal as relaxed in revTPSS", "program": "VASP 6.6.1", "run_in": "revTPSS", "as_run": ["VASP calculated the vibrations at Γ from displacements in revTPSS, for the relaxed crystal."], "in_general": "The harmonic frequencies at the zone centre of the primitive cell are calculated in the ground state's own method and magnetic order, for a metal or an insulator. They leave out the longitudinal shift, anharmonicity and the rest of the zone, so they can't show that a crystal is stable. Against 15 or more crystals' measurements, r²SCAN's and HSE06's highest frequency was typically 2 or 3% off, more if soft. Our DFT code gives the force constants, or VASP the forces on displaced atoms, from which our own scripts take them. The scripts impose the crystal's symmetry and the acoustic sum rule, and find the modes."}, "notes": ["VASP calculated the vibrations at Γ from displacements in revTPSS, for the relaxed crystal."], "values": {"lowest_optical_vibration_at_Γ_in_cm⁻¹": 127, "highest_vibration_at_Γ_without_the_longitudinal_shift_in_cm⁻¹": 252}, "structure": {"cell": {"a": 3.171, "c": 5.201}, "sites": [["Mg", "2c", "1/3", "2/3", 0.25]], "relaxed_in": "revTPSS", "starting_structure": "a measured one from the Crystallography Open Database"}, "notes_on_the_results": {"notes": ["Optical vibrations at Γ in cm⁻¹: 127 (×2), 252.", "The root mean square of all the frequencies at Γ, with the three acoustic ones as zero, is 126 cm⁻¹."]}, "run_times": {"this_calculation": ["VASP, revTPSS forces in one displaced cell for Γ phonons, 2 runs (2 atoms, 5,733 k-points): 38 to 69 s each on 16 vCPUs (AMD EPYC)."]}}